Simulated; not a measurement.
{"formula": "CuAlS2", "space_group": "I-42d", "property": "a calculation that gave no result", "of": "the paramagnet's gap, local moments and mass enhancement, from its d electrons' repulsion", "method": {"name": "DFT+DMFT, starting from the crystal as relaxed in r²SCAN", "program": "Quantum ESPRESSO 7.5", "settings": {"double_counting": "fixed", "kelvin": 600, "anion_u": true}, "in_general": "Dynamical mean-field theory solves open d shells' density–density repulsion by quantum Monte Carlo, without magnetic order, spin–orbit coupling or correlations between atoms. It starts from DFT, with a fixed U lowering anions' p levels. U is from linear response (±0.5 eV), and J 70% of the atom's. Gaps are mostly within 1 eV of measurement (Fe₂O₃'s is nearly doubled), γ within about threefold. Some Mott insulators stay metallic. Its bands are r²SCAN's, or PBEsol's if that loop fails, lets a d count run away or loses a high spin. In our tests its gaps on r²SCAN's and PBEsol's bands differed by up to about 0.8 eV, either way. On r²SCAN's its γ was lower in 9 of 10 metals, typically by 15%, and so further below measurement in 8. On r²SCAN's bands over a third of the high-spin oxides of Mn, Fe and Co didn't settle, and so got no values. On PBEsol's, the fluoride MnF₂'s gap is 2 to 4 eV too narrow. Quantum ESPRESSO gives the bands and U. TRIQS gives the orbitals and lattice sums, and w2dynamics the Monte Carlo, which TRIQS repeats. Our own scripts run the loop, fit the self-energy, and derive gaps, masses and γ."}, "notes": ["Its times may leave out other runs that it had begun."], "structure": {"cell": {"a": 5.294, "c": 10.478}, "sites": [["Cu", "4a", 0, 0, 0], ["Al", "4b", 0, 0, 0.5], ["S", "8d", 0.2568, 0.25, 0.125]], "relaxed_in": "r²SCAN", "starting_structure": "a measured one from the Crystallography Open Database"}, "notes_on_the_results": {"notes": ["In PBEsol without spin, the d shell of Cu has under 0.25 states in the nearest 1.5 eV of the filled bands or of the empty ones. That is this method's cut-off, so it finds no open shell to correlate."]}, "run_times": {"this_calculation": ["Quantum ESPRESSO, PBEsol ground state with its orbital projections (8 atoms): 14 s on 16 vCPUs (AMD EPYC)."]}}